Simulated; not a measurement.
{"formula": "Sm2Mn3Cu9P7", "space_group": "P-6", "property": "magnetic ground state among collinear orders", "method": {"name": "r²SCAN", "program": "our DFT code", "known_error": "On metals of V to Ni other than oxides and halides in our tests, it told rightly whether a magnet has a net moment or is an antiferromagnet in 82 of 96, made strong magnets' net moments 14% too large on average, and gave moments to 13 of 22 that have no magnetic order. Its competing phases and elements may have used any of our builds. Put on one zero, their energies agreed within 0.13 meV per atom in nine of ten, but about one magnetic run in fifty ended in another state."}, "notes": ["The moments are spins alone, and a site's is that within a sphere whose radius is about 0.4 of its atom's shortest bond.", "A label such as Cu1 counts that element's sites, in the structure's order.", "The polarisation is averaged over about 0.1 eV.", "Moments that are too large can reverse the polarisation's sign, as they do in iron.", "Sm is calculated as trivalent, with its 4f electrons held in the core, so their moment and levels are left out. Its PAW file is pslibrary's, regenerated with an added f projector that was set by agreement with VASP.", "In our tests r²SCAN made most magnetic metals' net moments too large, a few by over half. A weak moment can be several times too large, and even a large one may not be real."], "caution": "Some of these results are doubtful; see the notes after them.", "values": {"magnetic_order_without_4f_moments": "ferrimagnetic", "kind_of_order_is_decided_in_this_method": false, "net_moment_without_4f_moments_μB_per_formula_unit": 4.81, "magnetisation_without_4f_moments_T": 0.19, "site_moments_without_4f_moments_μB": {"Mn": [3.94, -3.84], "Cu1": [0.03, 0.0], "Cu2": [0.03, 0.0], "Cu3": [0.05, 0.02], "P1": 0.04, "P2": 0.02, "P3": [0.04, -0.01]}, "spin_polarisation_at_fermi_level_percent_without_4f_moments": 2, "list_of_orders": [{"order": "the ground state's order (spins opposed in 2/3 of the Mn–Mn pairs at 3.24 Å, none at 3.82 Å and 2/3 at 6.35 Å)", "energy_meV_per_magnetic_atom": -145}, {"order": "spins opposed in 2/3 of the Mn–Mn pairs at 3.24 Å, none at 3.82 Å and none at 6.35 Å", "energy_meV_per_magnetic_atom": -145}, {"order": "spins opposed in none of the Mn–Mn pairs at 3.24 Å, all at 3.82 Å and 2/3 at 6.35 Å", "energy_meV_per_magnetic_atom": -128}, {"order": "spins opposed in none of the Mn–Mn pairs at 3.24 Å, all at 3.82 Å and none at 6.35 Å", "energy_meV_per_magnetic_atom": -121}, {"order": "parallel spins", "energy_meV_per_magnetic_atom": 0}]}, "structure": {"cell": {"a": 9.549, "c": 3.814}, "sites": [["Sm", "1a", 0, 0, 0], ["Sm", "1d", "1/3", "2/3", 0.5], ["Mn", "3j", 0.4473, 0.2077, 0], ["Cu", "3j", 0.0948, 0.7194, 0], ["Cu", "3k", 0.0426, 0.2843, 0.5], ["Cu", "3k", 0.5029, 0.4511, 0.5], ["P", "1f", "2/3", "1/3", 0.5], ["P", "3j", 0.0798, 0.4554, 0], ["P", "3k", 0.2491, 0.2104, 0.5]], "relaxed_in": "r²SCAN", "starting_structure": "a measured one from the Crystallography Open Database"}, "ground_state": {"method": "r²SCAN", "program": "our DFT code", "energy_above_hull_meV_per_atom": 0}, "notes_on_the_results": {"notes": ["By their coarse meshes of k-points, the list's energies can be several meV off.", "The magnetic order is undecided, since the lowest states are too close to rank with confidence. One of them has opposed spins and no net moment, and the values are for another. Spins are opposed in 2/3 of the Mn–Mn pairs at 3.15 Å and in none at 3.81 Å.", "This is the lowest state found from eight collinear starts. The list's distances and energies, per Mn, are from rougher runs with fewer k-points, on the structure relaxed from parallel spins. With the two compared states relaxed and with the full k-points, this state lies 153 meV per Mn below parallel spins. The list leaves out further states, from −105 up.", "By our own fit to the orders' energies, the couplings compete. So a non-collinear order, which this search leaves out, is likely to be lower.", "In its magnetic order, a distortion shifts atoms by up to 0.03 Å, which is averaged out in the structure that is given."]}}